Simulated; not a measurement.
{"formula": "Ba5In4Te4S7", "space_group": "Imm2", "property": "Raman spectrum", "method": {"name": "harmonic modes at Γ, from force constants by displacements in r²SCAN+rVV10, and Born charges and Raman tensors by perturbation theory in r²SCAN, with Placzek's formula for a powder's areas at 532 nm and 300 K, off resonance", "program": "The DFT code, with our own scripts for the modes, their symmetries and their areas", "known_error": "In our tests on 40 insulators, half of 110 measured Raman lines were met within 1.4%, and nine in ten within 7%; the line of largest area was the one that is measured strongest in 8 of 10 crystals (whose spectra we took from memory), and no efficiency was set against a measured one."}, "notes": ["Strongest means of largest area. Widths aren't calculated, and a narrow line may stand taller.", "Only a few kinds of bond are examined in naming a mode's motion, so it may also stretch others.", "Stability away from Γ wasn't calculated.", "The values leave out spin–orbit coupling.", "The remaining notes are on the crystal's structure and ground state.", "The gap in r²SCAN+rVV10 is typically 20 to 30% too narrow, by our tests."], "caution": "Some of these results are doubtful; see the notes after them.", "structure": {"cell": {"a": 4.391, "b": 39.104, "c": 7.361}, "sites": [["Ba", "2a", 0, 0, 0], ["Ba", "4d", 0, 0.1134, 0.1506], ["Ba", "4d", 0, 0.1846, 0.6505], ["In", "4d", 0, 0.302, 0.6298], ["In", "4d", 0, 0.4458, 0.0092], ["Te", "4d", 0, 0.0893, 0.6524], ["Te", "4d", 0, 0.2407, 0.0633], ["S", "2b", 0, 0.5, 0.1831], ["S", "4d", 0, 0.3418, 0.8835], ["S", "4d", 0, 0.3474, 0.3977], ["S", "4d", 0, 0.4476, 0.6744]], "relaxed_in": "r²SCAN+rVV10", "starting_structure": "a measured one from the Crystallography Open Database"}, "values": {"lines_allowed_by_symmetry": 57, "strongest_line_cm-1": 158, "strongest_line_percent_of_area": 12, "strongest_line_efficiency_1e-9_per_cm_per_sr": 640, "total_efficiency_1e-9_per_cm_per_sr": 5100, "lines": [{"frequency_cm-1": 20, "symmetry": "B2", "area_percent_of_strongest": null, "kinetic_energy_and_motion": "Ba 47%, Te 21%, In 20%"}, {"frequency_cm-1": 32, "symmetry": "A1", "area_percent_of_strongest": null, "kinetic_energy_and_motion": "Te 44%, In 25%, Ba 21%"}, {"frequency_cm-1": 32, "symmetry": "A2", "area_percent_of_strongest": null, "kinetic_energy_and_motion": "Ba 33%, In 30%, Te 28%"}, {"frequency_cm-1": 37, "symmetry": "B1", "area_percent_of_strongest": null, "kinetic_energy_and_motion": "In 37%, Te 37%, Ba 20%"}, {"frequency_cm-1": 45, "symmetry": "A1", "area_percent_of_strongest": null, "kinetic_energy_and_motion": "Ba 41%, Te 33%, In 17%"}, {"frequency_cm-1": 48, "symmetry": "A2", "area_percent_of_strongest": null, "kinetic_energy_and_motion": "In 40%, Te 33%, Ba 22%"}, {"frequency_cm-1": 49, "symmetry": "B2", "area_percent_of_strongest": null, "kinetic_energy_and_motion": "Te 35%, In 28%, Ba 28%"}, {"frequency_cm-1": 49, "symmetry": "B2", "area_percent_of_strongest": null, "kinetic_energy_and_motion": "In 45%, Te 38%"}, {"frequency_cm-1": 53, "symmetry": "A1", "area_percent_of_strongest": 6, "kinetic_energy_and_motion": "Te 39%, Ba 34%, In 18%"}, {"frequency_cm-1": 53, "symmetry": "B1", "area_percent_of_strongest": 3, "kinetic_energy_and_motion": "Ba 57%, In 17%"}, {"frequency_cm-1": 57, "symmetry": "B2", "area_percent_of_strongest": 45, "kinetic_energy_and_motion": "Te 73%, Ba 20%"}, {"frequency_cm-1": 59, "symmetry": "A2", "area_percent_of_strongest": 51, "kinetic_energy_and_motion": "In 34%, Te 32%, Ba 31%"}, {"frequency_cm-1": 61, "symmetry": "B2", "area_percent_of_strongest": 5, "kinetic_energy_and_motion": "Ba 52%, Te 22%, In 17%"}, {"frequency_cm-1": 63, "symmetry": "A1", "area_percent_of_strongest": 5, "kinetic_energy_and_motion": "Te 61%, Ba 25%"}, {"frequency_cm-1": 63, "symmetry": "B1", "area_percent_of_strongest": 2, "kinetic_energy_and_motion": "Ba 58%, Te 19%, In 17%"}, {"frequency_cm-1": 67, "symmetry": "A1", "area_percent_of_strongest": 8, "kinetic_energy_and_motion": "Ba 60%, Te 20%, In 15%"}, {"frequency_cm-1": 68, "symmetry": "B2", "area_percent_of_strongest": 3, "kinetic_energy_and_motion": "Ba 45%, In 33%"}, {"frequency_cm-1": 73, "symmetry": "A1", "area_percent_of_strongest": 29, "kinetic_energy_and_motion": "Ba 42%, In 34%, Te 17%"}, {"frequency_cm-1": 74, "symmetry": "A2", "area_percent_of_strongest": 3, "kinetic_energy_and_motion": "Ba 94%"}, {"frequency_cm-1": 75, "symmetry": "B1", "area_percent_of_strongest": 2, "kinetic_energy_and_motion": "Ba 90%"}, {"frequency_cm-1": 81, "symmetry": "B2", "area_percent_of_strongest": 3, "kinetic_energy_and_motion": "In 39%, Te 29%, Ba 24%"}, {"frequency_cm-1": 82, "symmetry": "A1", "area_percent_of_strongest": 44, "kinetic_energy_and_motion": "Te 43%, Ba 35%, In 18%"}, {"frequency_cm-1": 88, "symmetry": "B2", "area_percent_of_strongest": 2, "kinetic_energy_and_motion": "Ba 63%, Te 25%"}, {"frequency_cm-1": 90, "symmetry": "A1", "area_percent_of_strongest": 1, "kinetic_energy_and_motion": "Ba 64%, Te 18%"}, {"frequency_cm-1": 103, "symmetry": "B2", "area_percent_of_strongest": 1, "kinetic_energy_and_motion": "Ba 71%"}, {"frequency_cm-1": 105, "symmetry": "A1", "area_percent_of_strongest": 4, "kinetic_energy_and_motion": "Ba 68%, In 21%"}, {"frequency_cm-1": 107, "symmetry": "B2", "area_percent_of_strongest": 3, "kinetic_energy_and_motion": "Ba 75%"}, {"frequency_cm-1": 117, "symmetry": "A1", "area_percent_of_strongest": 36, "kinetic_energy_and_motion": "Ba 44%, In 36%"}, {"frequency_cm-1": 127, "symmetry": "B1", "area_percent_of_strongest": 5, "kinetic_energy_and_motion": "S 87%"}, {"frequency_cm-1": 150, "symmetry": "B1", "area_percent_of_strongest": 2, "kinetic_energy_and_motion": "In 52%, Te 47%; stretches In–Te"}, {"frequency_cm-1": 150, "symmetry": "A2", "area_percent_of_strongest": "<1", "kinetic_energy_and_motion": "S 94%; bends In₂S₃ groups"}, {"frequency_cm-1": 153, "symmetry": "A2", "area_percent_of_strongest": 3, "kinetic_energy_and_motion": "Te 52%, In 47%; stretches In–Te"}, {"frequency_cm-1": 154, "symmetry": "B1", "area_percent_of_strongest": 20, "kinetic_energy_and_motion": "S 87%"}, {"frequency_cm-1": 158, "symmetry": "A1", "area_percent_of_strongest": 100, "kinetic_energy_and_motion": "Te 40%, In 35%, S 21%; stretches In–Te"}, {"frequency_cm-1": 160, "symmetry": "B2", "area_percent_of_strongest": 8, "kinetic_energy_and_motion": "Te 48%, In 42%; stretches In–Te"}, {"frequency_cm-1": 160, "symmetry": "A2", "area_percent_of_strongest": 7, "kinetic_energy_and_motion": "S 48%, Te 27%, In 25%; stretches In–Te"}, {"frequency_cm-1": 161, "symmetry": "B2", "area_percent_of_strongest": 24, "kinetic_energy_and_motion": "Te 47%, In 36%; stretches In–Te"}, {"frequency_cm-1": 161, "symmetry": "B1", "area_percent_of_strongest": 16, "kinetic_energy_and_motion": "S 58%, Te 22%, In 19%; turns InS₂ groups"}, {"frequency_cm-1": 163, "symmetry": "A2", "area_percent_of_strongest": 1, "kinetic_energy_and_motion": "S 52%, Te 24%, In 22%; stretches In–Te"}, {"frequency_cm-1": 163, "symmetry": "B1", "area_percent_of_strongest": 23, "kinetic_energy_and_motion": "S 44%, Te 28%, In 27%; stretches In–Te"}, {"frequency_cm-1": 165, "symmetry": "A1", "area_percent_of_strongest": 92, "kinetic_energy_and_motion": "In 47%, Te 42%; stretches In–Te"}, {"frequency_cm-1": 171, "symmetry": "B2", "area_percent_of_strongest": 2, "kinetic_energy_and_motion": "S 86%"}, {"frequency_cm-1": 174, "symmetry": "A1", "area_percent_of_strongest": 5, "kinetic_energy_and_motion": "S 80%; turns InS₂ groups"}, {"frequency_cm-1": 175, "symmetry": "B2", "area_percent_of_strongest": 4, "kinetic_energy_and_motion": "S 83%"}, {"frequency_cm-1": 181, "symmetry": "B1", "area_percent_of_strongest": 2, "kinetic_energy_and_motion": "S 83%; turns InS₂ groups"}, {"frequency_cm-1": 182, "symmetry": "A2", "area_percent_of_strongest": 39, "kinetic_energy_and_motion": "S 83%; turns InS₂ groups"}, {"frequency_cm-1": 204, "symmetry": "A1", "area_percent_of_strongest": 10, "kinetic_energy_and_motion": "S 86%; bends In₂S₃ groups"}, {"frequency_cm-1": 237, "symmetry": "B2", "area_percent_of_strongest": "<1", "kinetic_energy_and_motion": "S 87%; bends InS₂ groups"}, {"frequency_cm-1": 247, "symmetry": "A1", "area_percent_of_strongest": 8, "kinetic_energy_and_motion": "S 86%; bends InS₂ groups"}, {"frequency_cm-1": 259, "symmetry": "A1", "area_percent_of_strongest": 9, "kinetic_energy_and_motion": "S 79%, In 21%; stretches In–S symmetrically"}, {"frequency_cm-1": 291, "symmetry": "B2", "area_percent_of_strongest": 8, "kinetic_energy_and_motion": "S 83%, In 16%; stretches In–S"}, {"frequency_cm-1": 298, "symmetry": "B2", "area_percent_of_strongest": 23, "kinetic_energy_and_motion": "S 81%, In 18%; stretches In–S antisymmetrically"}, {"frequency_cm-1": 298, "symmetry": "A1", "area_percent_of_strongest": 14, "kinetic_energy_and_motion": "S 81%, In 19%; stretches In–S antisymmetrically"}, {"frequency_cm-1": 301, "symmetry": "A1", "area_percent_of_strongest": 16, "kinetic_energy_and_motion": "S 83%, In 17%; stretches In–S"}, {"frequency_cm-1": 337, "symmetry": "B2", "area_percent_of_strongest": 17, "kinetic_energy_and_motion": "S 87%; stretches In–S"}, {"frequency_cm-1": 344, "symmetry": "A1", "area_percent_of_strongest": 88, "kinetic_energy_and_motion": "S 84%, In 15%; stretches In–S symmetrically"}, {"frequency_cm-1": 351, "symmetry": "B2", "area_percent_of_strongest": 2, "kinetic_energy_and_motion": "S 86%; stretches In–S"}], "optical_modes_by_where_symmetry_allows_them": {"Raman": "9A2", "Raman and infrared": "19A1 + 10B1 + 19B2"}, "mean_electronic_permittivity": 5.89}, "ground_state": {"method": "r²SCAN+rVV10", "program": "dft", "energy_above_hull_meV_per_atom": 1, "magnetic_order": "none"}, "notes_on_the_results": {"notes": ["Its lines under 50 cm⁻¹ aren't counted among the strongest, in the shares or in the efficiencies. They lie close to the laser's own line, and their areas go nearly as the inverse square of an unsure frequency. As calculated, and in percent of the strongest line above 50 cm⁻¹, those areas are under 1 at 20, 11 at 32, 6 at 32, 7 at 37, 13 at 45, 42 at 48, 9 at 49 and 25 at 49 cm⁻¹.", "The line at 165 cm⁻¹ is 92% as strong as the strongest, so a small error could make them change places.", "In the vibration at 158 cm⁻¹, with the largest move of an atom taken as 0.1 Å, the first-order changes of length include 0.00 to +0.09 Å for In–Te (2.80 Å long), −0.07 to +0.04 Å for Ba–S (3.11 to 3.29 Å long, and changing most at 3.29) and −0.05 to +0.03 Å for Ba–Te (3.71 to 4.33 Å long, and changing most at 3.71).", "For the three strongest lines above 50 cm⁻¹, the sites with at least 15% of the kinetic energy are: Te2 (40%), In1 (35%) and S2 (19%) in the A1 line at 158 cm⁻¹; In2 (47%) and Te1 (42%) in the A1 line at 165 cm⁻¹; S2 (58%), S3 (26%) and In1 (15%) in the A1 line at 344 cm⁻¹. An element's sites are numbered in the structure's order.", "With a least direct gap of only 1.66 eV in r²SCAN+rVV10, the Raman strengths are rough, and in our test a gap of 1.2 eV gave ZnO the wrong strongest line. They grow fast as a gap narrows, so any error in the gap shows in them, and a laser of 2.33 eV that is near the real gap, or above it, gives other strengths, by resonance.", "Polar modes are given at their transverse frequencies, with only the Raman area that is scattered within about 15 cm⁻¹ of those. Their longitudinal and oblique waves scatter at other frequencies, up to 356 cm⁻¹, and are left out of the lines, the total and the shares."]}, "run_times": {"this_property": ["r²SCAN+rVV10 finite-difference Γ-point phonons with their ground state (20 atoms, 40 k-points): 7.5 min on 16 vCPUs (AMD EPYC).", "r²SCAN DFPT permittivity and Born charges with their ground state (20 atoms, 40 k-points, 360-point k-mesh for the density and further k-points of its own for the field's response): 5.7 min on 16 vCPUs (Intel Xeon).", "r²SCAN DFPT Raman tensors and χ⁽²⁾ with their ground state (20 atoms, 36 k-points, 600-point k-mesh for the density and further k-points of its own for the field's response): 8.4 min on 32 vCPUs (AMD EPYC).", "Together these used 8.0 vCPU-hours."]}}